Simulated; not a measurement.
{"title": "Si dissolved in ScAl", "series": ["Guests in ScAl, on the Al site", "Guests in ScAl, on the Sc site", "Si in intermetallic compounds, on a host atom's site"], "method": "Plane-wave PAW DFT in our DFT code, in a neutral periodic cell of the ideal crystal, of fixed size, at 0 K, with no zero-point energy or spin–orbit coupling. The learned potential PET-OMat-S 1.0 proposed starting structures, and gives none of the values. r²SCAN relaxed them with quicker settings: a 2×2×2 k-mesh, a smearing of 0.2 eV, coarser grids, larger cores for a host's late metals, and plane waves that fade out around 390 eV. r²SCAN's energies are single points at those structures, on a 5×5×5 mesh (interpolated from a coarser one) with that cutoff at 390 eV and a search for lower electronic and magnetic states, and are extrapolated from a smearing of 0.1 eV to none. PBEsol, RPBE and optB86b-vdW gave single points on the coarse mesh, with spin only where r²SCAN has moments and with those structures stretched to each one's own lattice, and take r²SCAN's correction for the mesh.", "definitions": "A solution energy is that of putting one guest atom in the crystal, and is positive where that costs energy. The guest comes from diamond-cubic Si. A removed host atom goes to a reservoir at either of two limits. Each is where the host meets that pure element (hexagonal close-packed Sc; face-centred cubic Al) or, if that comes first, where the other element's vacancies cost nothing. Each method has its own limits, which are named as in r²SCAN. These are outer bounds, which ignore antisites, the host's other compounds and any that the guest would form. A relaxation volume is by how much the defect would swell a free crystal, from the cell's pressure. The strain energy is roughly what that swelling would take off the solution energy, and hasn't been taken off. A route's highest saddle includes the making of any vacancy, and so is its activation energy in equilibrium, along its easiest direction. Routes and sites that aren't listed aren't compared, and may be lower.", "known_errors": "These solution energies haven't been checked against measurements. In compounds, activation energies were on average 51% off the measured ones, and 9 of 10 were too high. That misses our mark for the values. In tests, a final mesh 1.6 times as dense moved 9 solution energies by 0.03 eV on average (0.9% of their size, and 0.06 eV at most). Cells of twice the size moved 15 solution energies by 0.05 eV on average (1.4% of their size, and 0.19 eV at most). VASP in our DFT code's place moved 9 solution energies by 0.01 eV on average (0.3% of their size, and 0.03 eV at most).", "doubts": ["Some of these results are doubtful; see the notes after them."], "host": {"name": "ScAl", "structure": "CsCl type", "space_group": "Pm-3m (221)", "r²SCAN lattice constants, Å": [3.371, 3.371, 3.371], "r²SCAN bulk modulus, GPa": 81, "supercell": "108 sites, at least 14.3 Å from their images", "formation energy, eV per atom": {"r²SCAN": -0.49, "PBEsol": -0.47, "RPBE": -0.43, "optB86b-vdW": -0.48}, "r²SCAN mean Bader charges, e": {"Sc": 1.28, "Al": -1.28}, "r²SCAN chemical potentials, in eV from the pure elements'": {"Sc-rich": {"Sc": 0.0, "Al": -0.98}, "Al-rich": {"Sc": -0.98, "Al": 0.0}}}, "sites": {"on the Sc site": {"solution energy, eV": {"against pure Sc": {"r²SCAN": 1.62, "PBEsol": 1.33, "RPBE": 1.29, "optB86b-vdW": 1.4}, "Sc-rich": {"r²SCAN": 1.62, "PBEsol": 1.33, "RPBE": 1.29, "optB86b-vdW": 1.4}, "Al-rich": {"r²SCAN": 0.64, "PBEsol": 0.4, "RPBE": 0.42, "optB86b-vdW": 0.45}}, "agreement": "r²SCAN, PBEsol, RPBE and optB86b-vdW put its value against pure Sc from 1.29 to 1.62 eV, a spread of 20% of r²SCAN's value.", "in r²SCAN": {"guest's nearest atoms' distances, Å": {"Al": [2.64, 2.67, 2.68, 2.68, 2.77, 2.77, 2.77, 2.98], "Sc": [2.95, 2.96, 2.96]}, "guest's Bader charge, e": -2.03, "guest's Bader volume, Å³": 25.6, "guest's moment, μB": 0.0, "relaxation volume, Å³": -3.2, "those distances in the perfect crystal, Å": {"Al": [2.92, 2.92, 2.92, 2.92, 2.92, 2.92, 2.92, 2.92], "Sc": [3.37, 3.37, 3.37, 3.37, 3.37, 3.37]}, "guest's distance from the site, Å": 0.61, "largest move of a host atom, Å": 0.54, "strain energy of the fixed cell, eV": 0.0}}, "on the Al site": {"solution energy, eV": {"against pure Al": {"r²SCAN": 0.11, "PBEsol": -0.13, "RPBE": 0.05, "optB86b-vdW": -0.02}, "Sc-rich": {"r²SCAN": -0.87, "PBEsol": -1.06, "RPBE": -0.81, "optB86b-vdW": -0.98}, "Al-rich": {"r²SCAN": 0.11, "PBEsol": -0.13, "RPBE": 0.05, "optB86b-vdW": -0.02}}, "agreement": "r²SCAN, PBEsol, RPBE and optB86b-vdW put its value against pure Al from -0.13 to 0.11 eV, a spread of 218% of r²SCAN's value, and differ on its sign.", "in r²SCAN": {"guest's nearest atoms' distances, Å": {"Sc": [2.86, 2.86, 2.86, 2.86, 2.86, 2.86, 2.86, 2.86], "Al": [3.44, 3.45, 3.45, 3.45, 3.45, 3.45]}, "guest's Bader charge, e": -1.97, "guest's Bader volume, Å³": 28.3, "guest's moment, μB": 0.0, "relaxation volume, Å³": -3.5, "those distances in the perfect crystal, Å": {"Sc": [2.92, 2.92, 2.92, 2.92, 2.92, 2.92, 2.92, 2.92], "Al": [3.37, 3.37, 3.37, 3.37, 3.37, 3.37]}, "guest's distance from the site, Å": 0.0, "largest move of a host atom, Å": 0.08, "strain energy of the fixed cell, eV": 0.0, "atoms around the guest (x y z from it, Å)": "Sc 1.65 -1.65 -1.65; Sc 1.65 -1.65 1.65; Sc -1.65 -1.65 1.65; Sc -1.65 1.65 1.65; Sc 1.65 1.65 1.65; Sc 1.65 1.65 -1.65; Sc -1.65 -1.65 -1.65; Sc -1.65 1.65 -1.65; Al 0.00 -3.44 0.00; Al 3.45 0.00 0.00; Al -3.45 0.00 0.00; Al 0.00 3.45 0.00; Al 0.00 0.00 3.45; Al 0.00 0.00 -3.45"}}}, "compared": {"Sc-rich": {"lowest of these sites": {"r²SCAN": "Al site", "PBEsol": "Al site", "RPBE": "Al site", "optB86b-vdW": "Al site"}, "each route's highest saddle over the guest on its lowest site, eV": {"by Sc vacancies": {"r²SCAN": 4.63, "PBEsol": 4.47, "RPBE": 3.95, "optB86b-vdW": 4.32}, "by Al vacancies": {"PBEsol": 2.95, "RPBE": 2.56, "optB86b-vdW": 2.75}}, "lowest of these routes": {"r²SCAN": "by Al vacancies", "PBEsol": "by Al vacancies", "RPBE": "by Al vacancies", "optB86b-vdW": "by Al vacancies"}}, "Al-rich": {"lowest of these sites": {"r²SCAN": "Al site", "PBEsol": "Al site", "RPBE": "Al site", "optB86b-vdW": "Al site"}, "each route's highest saddle over the guest on its lowest site, eV": {"by Sc vacancies": {"r²SCAN": 1.68, "PBEsol": 1.67, "RPBE": 1.35, "optB86b-vdW": 1.46}, "by Al vacancies": {"PBEsol": 3.88, "RPBE": 3.43, "optB86b-vdW": 3.7}}, "lowest of these routes": {"r²SCAN": "by Sc vacancies", "PBEsol": "by Sc vacancies", "RPBE": "by Sc vacancies", "optB86b-vdW": "by Sc vacancies"}}}, "notes_on_the_results": {"doubts": ["In r²SCAN the guest and a vacancy on the Sc sites still repel by 0.27 eV when 4.77 Å apart. If that comes from the cell's size, that site's solution, binding and activation energies are off by up to as much.", "The route by Sc vacancies has doubts, which its own record lists.", "The route by Al vacancies has doubts, which its own record lists."]}, "run_times": ["r²SCAN relaxation of the perfect supercell, in our DFT code (108 atoms): 83 s on 16 vCPUs (AMD EPYC).", "r²SCAN single points at the full cutoff, on the fine mesh with a search for lower electronic states, and on the coarse mesh, in our DFT code, 3 runs (108 atoms): 26 to 37 s each on one H100.", "single points in PBEsol, RPBE, optB86b-vdW, in our DFT code, 3 runs (108 atoms): 11 to 13 s each on one H100.", "relaxations of a reference crystal or molecule in each functional, in our DFT code, 8 runs (1 to 8 atoms): 5 to 22 s each on 8 vCPUs (AMD EPYC, Intel Xeon).", "a search for single sites' forms with the learned potential PET-OMat-S 1.0, which only proposes structures, 2 runs (108 atoms): 42 to 74 s each on 4 vCPUs (Intel Xeon).", "r²SCAN relaxations of one site, in our DFT code, 2 runs (108 atoms): 89 to 442 s each on 8 vCPUs (AMD EPYC 9755, Intel Xeon 6975P-C)."]}